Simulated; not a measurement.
{"formula": "Y3Co4B4C3", "space_group": "I4/mmm", "property": "plasma frequency and Fermi velocity", "method": {"name": "r²SCAN", "program": "The DFT code and BoltzTraP2 26.3.1", "known_error": "In our tests on 28 metals, its plasma frequencies missed the measured ones by 13% in the median and were mostly too high, most of all in the magnets Fe and FeSn, at 1.7 and 2.6 times the measured."}, "notes": ["BoltzTraP2 interpolated the bands from 828 irreducible k-points. The sums over the Fermi surface are at 300 K, without spin–orbit coupling. The plasma frequency is Drude's, unscreened. All electrons are taken to have one mean free path λ, which isn't calculated. Correlations that make electrons heavier are left out.", "These are the figures of the magnetic order that is given, and can change much with that order.", "The remaining notes are on the crystal's structure and ground state.", "r²SCAN puts the magnetic metals Cr, Fe and Co too low in energy beside many of their compounds, so one that has been made can seem unstable, most of all where that element is among its competing phases.", "r²SCAN can give a metal moments that are too large, or that the real one lacks, and can choose the wrong order."], "values": {"plasma_frequency_eV": 3.25, "rms_fermi_velocity_1e5_m_per_s": 3.31, "resistivity_times_mean_free_path_1e-16_ohm_m2": 16.9, "lowest_plasma_frequency_eV": 1.5, "highest_plasma_frequency_eV": 3.84, "resistivity_times_mean_free_path_along_best_axis_1e-16_ohm_m2": 12.2, "resistivity_times_mean_free_path_along_worst_axis_1e-16_ohm_m2": 74.9}, "structure": {"cell": {"a": 3.52, "c": 25.98}, "sites": [["Y", "2a", 0, 0, 0], ["Y", "4e", 0, 0, 0.2986], ["Co", "8g", 0, 0.5, 0.1009], ["B", "4e", 0, 0, 0.1461], ["B", "4e", 0, 0, 0.4424], ["C", "2b", 0, 0, 0.5], ["C", "4e", 0, 0, 0.204]], "relaxed_in": "r²SCAN", "starting_structure": "a calculated one from the Open Quantum Materials Database"}, "ground_state": {"method": "r²SCAN", "program": "dft", "energy_above_hull_meV_per_atom": 58, "magnetic_order": "antiferromagnetic"}, "notes_on_the_results": {"notes": ["The plasma frequency is 3.84 eV in the ab plane and 1.50 along c, with a root mean square of 3.25. On their own k-mesh, these sums have 0.42 states per eV and atom at the Fermi level.", "The resistivity times λ is 12.2 × 10⁻¹⁶ Ω m² in the ab plane and 74.9 along c, with a harmonic mean of 16.9."]}, "run_times": {"this_property": ["r²SCAN single point with band energies, 8 runs (14 atoms, 675 k-points, spin-polarised): from 25 s (bands at 63 k-points) to 62 s (bands at 354 k-points) on 16 vCPUs (AMD EPYC), summing to 5.5 min.", "BoltzTraP2, band interpolation and Boltzmann transport, 4 runs (14 atoms): from 6 s (22 bands, 354 irreducible k-points) to 14 s (22 bands, 828 irreducible k-points) on 4 vCPUs (AMD EPYC), summing to 34 s.", "Together these used 91 vCPU-minutes."]}}